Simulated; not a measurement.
{"formula": "C3H8AgN5O2", "space_group": "P2_1", "property": "relaxed structure and formation energy", "method": {"name": "r²SCAN+rVV10", "program": "dft", "known_error": "On molecular and organic crystals with hydrogen in our tests, none with a Hubbard U, it put 14 formation energies 0.1 eV per atom below their measured enthalpies, and made volumes 5% too small, on average. Its competing phases and elements may have used any of our builds. Put on one zero, their energies agreed within 0.13 meV per atom in nine of ten, but about one magnetic run in fifty ended in another state."}, "notes": ["The hull is built from a list of measured and predicted phases of these elements, in the same method. Most of those were relaxed by a learned potential and then loosely by DFT, which in a few left the potential's cell as it was.", "In our tests the cohesive energies of 22 transition metals missed by 0.4 eV per atom on average, and a compound carries its elements' errors in proportion.", "The formation energy leaves out zero-point energy, which matters with so much hydrogen, and in our tests those of compounds rich in N–H bonds lay 0.06 to 0.19 eV per atom below their measured enthalpies.", "The cohesive energy is relative to free atoms, and not to free molecules.", "An organic compound can lie far above the hull and still keep, since its bonds change only over high barriers.", "The groups are judged by their atoms' distances, and leave out bonds to metals.", "A label such as C1 counts that element's sites, in the structure's order.", "The formation energy is relative to fcc Ag, graphite, O₂ molecules, N₂ molecules and H₂ molecules.", "Our list of phases has no other structure of this formula, so none was compared.", "r²SCAN+rVV10 puts Cu's and Ag's filled d levels too high, so such a compound's gap is typically 0.6 to 1.1 eV too narrow, and can close."], "caution": "Some of these results are doubtful; see the notes after them.", "values": {"formation_energy_eV_per_atom": -0.246, "energy_above_hull_meV_per_atom": 240, "cohesive_energy_eV_per_atom": 4.18, "band_gap_eV": 2.32, "gap_is_direct": true, "least_direct_gap_eV": 2.32, "density_g_per_cm3": 2.35, "volume_Å3_per_atom": 9.44, "magnetic_order": "none", "covalent_groups_of_non_metals_per_formula_unit": {"C3H2N3O2": 1, "NH3": 2}, "dimensions_of_bonding": 0, "is_polar": true, "nearest_neighbours_Å": {"N–H": 1.01, "C–N": 1.16, "C–O": 1.25, "O–N": 1.28, "Ag–N": 2.13}, "neighbours": {"Ag": "4 N (2 at 2.13 to 2.14 and 2 at 2.64 to 2.85 Å, the nearest two 175° apart) [AgN₄, with angles of 76 to 175°]", "C1": "1 O at 1.25 Å, 1 N at 1.33 Å and 1 C at 1.47 Å", "C2": "1 N at 1.16 Å and 1 C at 1.41 Å (N–C–C 174°)", "C3": "1 N at 1.33 Å and 2 C at 1.41 and 1.47 Å", "O1": "1 N at 1.28 Å", "O2": "1 C at 1.25 Å", "N1 and N2": "3 H at 1.01 to 1.02 Å and 1 Ag at 2.13 to 2.14 Å", "N3": "1 O at 1.28 Å and 1 C at 1.33 Å (O–N–C 118°)", "N4": "1 C at 1.16 Å and 2 Ag at 2.64 and 2.85 Å", "N5": "2 H at 1.01 and 1.03 Å (118° apart) and 1 C at 1.33 Å", "H1, H2 and H7": "1 N at 1.02 to 1.03 Å, facing 1 O at 1.79 to 1.99 Å (N–H···O 152 to 164°)", "H3 and H6": "1 N at 1.02 Å, facing 1 O at 2.04 to 2.24 Å (N–H···O 136 to 170°)", "H4": "1 N at 1.02 Å, facing 1 N at 2.31 Å (N–H···N 148°)", "H5": "1 N at 1.01 Å, facing 1 N at 2.55 Å (N–H···N 169°)", "H8": "1 N at 1.01 Å, facing 1 N at 3.00 Å (N–H···N 127°, beyond van der Waals contact), with 1 N to the side at 2.30 Å (N–H···N 103°)"}, "shortest_distances_of_other_pairs_Å": {"Ag–Ag": 3.55}, "lowest_mixture_of_other_formulas": [{"formula": "NH4CH2O2N", "space_group": "Ibam", "share_of_atoms": 0.579, "formation_energy_eV_per_atom": -0.731, "structure_is_from": "the Materials Project"}, {"formula": "C3H6N6", "space_group": "P2_1/c", "share_of_atoms": 0.263, "formation_energy_eV_per_atom": -0.23}, {"formula": "N2", "space_group": "P4_2/mnm", "share_of_atoms": 0.053, "formation_energy_eV_per_atom": -0.047, "structure_is_from": "the Materials Project"}, {"formula": "Ag", "share_of_atoms": 0.053}, {"formula": "C", "share_of_atoms": 0.053}], "energy_above_that_mixture_meV_per_atom": 240}, "measured": ["The calculation began from the structure of COD 7024353 (Gerasimchuk et al., Dalton Transactions, 2009, doi:10.1039/b915603h).", "Measured: volume 10.47 Å³/atom (296 K, diffraction)."], "structure": {"cell": {"a": 3.551, "b": 11.623, "c": 8.718, "beta": 94.81}, "sites": [["Ag", "2a", 0.0295, 0.0014, 0.2982], ["C", "2a", 0.4, 0.9211, 0.8226], ["C", "2a", 0.4197, 0.5627, 0.3737], ["C", "2a", 0.4557, 0.5347, 0.2185], ["O", "2a", 0.2274, 0.7076, 0.146], ["O", "2a", 0.2694, 0.8532, 0.7206], ["N", "2a", 0.094, 0.3373, 0.608], ["N", "2a", 0.183, 0.1566, 0.19], ["N", "2a", 0.3621, 0.6105, 0.1082], ["N", "2a", 0.3829, 0.5954, 0.4976], ["N", "2a", 0.4206, 0.897, 0.9726], ["H", "2a", 0.004, 0.7224, 0.7971], ["H", "2a", 0.0086, 0.7708, 0.3306], ["H", "2a", 0.0167, 0.8327, 0.5039], ["H", "2a", 0.2256, 0.1497, 0.0765], ["H", "2a", 0.3767, 0.3248, 0.6081], ["H", "2a", 0.4282, 0.1844, 0.2466], ["H", "2a", 0.3236, 0.8215, 0.0163], ["H", "2a", 0.5454, 0.9551, 0.0468]], "relaxed_in": "r²SCAN+rVV10", "before_relaxation": {"source": "a measured one from the Crystallography Open Database", "space_group": "P2_1", "cell": {"a": 3.811, "b": 11.918, "c": 8.783, "beta": 93.99}, "sites": [["Ag", "2a", 0.0178, 0, 0.3007], ["C", "2a", 0.4306, 0.9215, 0.8217], ["C", "2a", 0.446, 0.5637, 0.3753], ["C", "2a", 0.4752, 0.5357, 0.2191], ["O", "2a", 0.3286, 0.7119, 0.1541], ["O", "2a", 0.355, 0.8505, 0.7238], ["N", "2a", 0.0551, 0.3368, 0.608], ["N", "2a", 0.107, 0.1543, 0.1862], ["N", "2a", 0.4155, 0.612, 0.1122], ["N", "2a", 0.4209, 0.5896, 0.4986], ["N", "2a", 0.4323, 0.9003, 0.9714], ["H", "2a", 0.057, 0.7115, 0.787], ["H", "2a", 0.067, 0.7845, 0.341], ["H", "2a", 0.093, 0.8345, 0.499], ["H", "2a", 0.145, 0.1475, 0.09], ["H", "2a", 0.226, 0.3195, 0.635], ["H", "2a", 0.3, 0.1815, 0.217], ["H", "2a", 0.395, 0.8405, 0.009], ["H", "2a", 0.474, 0.9485, 0.026]]}}, "notes_on_the_results": {"notes": ["DFT reaches this structure both by itself and after a learned potential has taken the relaxation's first steps. No distortion of lower symmetry was looked for, except any that an order of spins or orbitals brings, so the crystal may be unstable against one.", "Its volume ends 10% smaller and its cell's a ends 7% shorter than in the measured structure from which it began. The calculation leaves out thermal and zero-point expansion.", "The strongest bonds, judged by their lengths, form separate AgC₃O₂N₅H₈ groups, and the shortest contact between those is O–H at 1.79 Å. Between atoms other than H it is O–N at 2.79 Å.", "No moments survive from a start with parallel spins.", "The band gap is direct, at the zone-boundary point k = (0.5, 0, 0). The conduction bands are as low at the zone-boundary point k = (0.5, 0, −0.5), to within 0.01 eV. Here k is in the reciprocal axes of the conventional cell."]}, "run_times": {"relaxation_and_ground_state": ["The learned potential PET-MAD, first guess at the structure, which DFT may not use (38 atoms): 41 s on 4 vCPUs (AMD EPYC).", "r²SCAN+rVV10 single point, 2 runs (38 atoms, 24 k-points, spin-polarised): 15 to 18 s each on 16 vCPUs (AMD EPYC).", "r²SCAN+rVV10 relaxation, 5 runs (38 atoms): from 8 s (24 k-points, 2 steps) to 45 s (24 k-points, 19 steps) on 16 vCPUs (AMD EPYC), summing to 2.1 min.", "r²SCAN+rVV10 single point with band energies, 2 runs (38 atoms, 24 k-points): 20 s (bands at 45 k-points) and 24 s (bands at 93 k-points) on 16 vCPUs (AMD EPYC).", "Together these used 57 vCPU-minutes."]}}